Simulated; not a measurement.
{"formula": "V3Mn4Al", "space_group": "Pmmm", "property": "plasma frequency and Fermi velocity", "method": {"name": "r²SCAN", "program": "The DFT code and BoltzTraP2 26.3.1", "known_error": "In our tests on 28 metals, its plasma frequencies missed the measured ones by 13% in the median and were mostly too high, most of all in the magnets Fe and FeSn, at 1.7 and 2.6 times the measured."}, "notes": ["BoltzTraP2 interpolated the bands from 810 irreducible k-points. The sums over the Fermi surface are at 300 K, without spin–orbit coupling. The plasma frequency is Drude's, unscreened. All electrons are taken to have one mean free path λ, which isn't calculated. Correlations that make electrons heavier are left out.", "These are the figures of the magnetic order that is given, and can change much with that order.", "The remaining notes are on the crystal's structure and ground state.", "r²SCAN can give a metal moments that are too large, or that the real one lacks, and can choose the wrong order.", "r²SCAN's large moments on V made several metals' volumes over 5% too large in our tests."], "structure": {"cell": {"a": 3.02, "b": 4.239, "c": 8.474}, "sites": [["V", "1a", 0, 0, 0], ["V", "2r", 0, 0.5, 0.2563], ["Mn", "1f", 0.5, 0.5, 0], ["Mn", "1h", 0.5, 0.5, 0.5], ["Mn", "2s", 0.5, 0, 0.2456], ["Al", "1c", 0, 0, 0.5]], "relaxed_in": "r²SCAN", "starting_structure": "a calculated one from the Alexandria database"}, "values": {"plasma_frequency_eV": 3.78, "rms_fermi_velocity_1e5_m_per_s": 4.6, "resistivity_times_mean_free_path_1e-16_ohm_m2": 17.3, "lowest_plasma_frequency_eV": 3.55, "highest_plasma_frequency_eV": 4.0, "resistivity_times_mean_free_path_along_best_axis_1e-16_ohm_m2": 16.1, "resistivity_times_mean_free_path_along_worst_axis_1e-16_ohm_m2": 18.3, "spin_polarisation_of_current_percent": 91}, "ground_state": {"method": "r²SCAN", "program": "dft", "energy_above_hull_meV_per_atom": 8, "magnetic_order": "ferrimagnetic"}, "notes_on_the_results": {"notes": ["The plasma frequency is 4.00 eV along c, 3.77 along b and 3.55 along a, with a root mean square of 3.78.", "The resistivity times λ is 16.1 × 10⁻¹⁶ Ω m² along c, 17.6 along b and 18.3 along a, with a harmonic mean of 17.3.", "The mean plasma frequency is 3.69 eV for the majority spin and 0.78 eV for the minority spin, which add in squares. In these sums the two spins have 0.28 and 0.07 states per eV and atom, with root-mean-square velocities of 5.05 and 2.10 × 10⁵ m/s. With one relaxation time, the current's spin polarisation is 91%, in favour of the majority spin."]}, "run_times": {"this_property": ["r²SCAN single point with band energies, 6 runs (8 atoms, 800 k-points, spin-polarised): from 15 s (bands at 130 k-points) to 32 s (bands at 405 k-points) on 16 vCPUs (AMD EPYC), summing to 2.2 min.", "BoltzTraP2, band interpolation and Boltzmann transport, 3 runs (8 atoms): from 8 s (13 bands, 322 irreducible k-points) to 12 s (14 bands, 810 irreducible k-points) on 4 vCPUs (AMD EPYC), summing to 29 s.", "Together these used 37 vCPU-minutes."]}}